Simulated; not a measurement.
{"formula": "Zr2SnC", "space_group": "P6_3/mmc", "property": "the elastic constants, and the bulk, shear and Young's moduli", "method": {"name": "small strains, starting from the crystal as relaxed in r²SCAN+D3", "program": "our DFT code", "run_in": "r²SCAN+D3", "as_run": ["Our DFT code strained the relaxed crystal, in r²SCAN+D3."], "in_general": "The cell is strained slightly along each independent direction, its atoms are relaxed, and the elastic constants are read from the stresses, in the ground state's own method and magnetic order. The moduli are Hill's means for a dense polycrystal at 0 K. They say how a perfect crystal gives at first, and nothing of when it yields or breaks. Our DFT code, VASP or ABINIT gives the forces and stresses, and our own scripts fit the constants to them. Outside our DFT code they also relax the atoms, and they correct VASP's stress for its cutoff."}, "notes": ["Our DFT code strained the relaxed crystal, in r²SCAN+D3."], "structure": {"cell": {"a": 3.358, "c": 14.603}, "sites": [["Zr", "4f", "1/3", "2/3", 0.5855], ["Sn", "2c", "1/3", "2/3", 0.25], ["C", "2a", 0, 0, 0]], "relaxed_in": "r²SCAN+D3", "starting_structure": "a calculated one from the Materials Project"}, "values": {"bulk_modulus_in_GPa": 142, "shear_modulus_in_GPa": 90, "Young's_modulus_in_GPa": 223}, "notes_on_the_results": {"notes": ["Elastic constants in GPa (atoms relaxed under strains of about 2%, x along a and y in the plane of a and b): C₁₁ = 247, C₁₂ = 69.4, C₁₃ = 97.0, C₃₃ = 256, C₄₄ = 101.", "A polycrystal, by Hill's mean: bulk modulus 142 GPa, shear modulus 89.9 GPa, Young's modulus 223 GPa, Poisson's ratio 0.24."]}, "run_times": {"this_calculation": ["Our DFT code, r²SCAN+D3 relaxation in a fixed cell for the elastic constants, 4 runs (8 atoms, 2,000 k-points): from 21 s (3 steps) to 1.9 min (5 steps) on 16 vCPUs (Intel Xeon), summing to 4.7 min."]}}